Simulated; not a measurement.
{"formula": "Tl2RuCl2F4", "space_group": "P-1", "property": "refractive index and optical absorption", "method": {"name": "r²SCAN by independent particles, moved to HSE06's gap, without excitons, local fields, phonons or spin–orbit coupling", "program": "dft", "known_error": "We have no test on magnets, and in our tests on 54 other crystals with direct gaps over 1.2 eV, it missed the refractive index measured below the gap by 3% on average."}, "notes": ["Spin–orbit coupling, which is left out, may change the gap and this spectrum.", "The onsets share the error of HSE06's gap. In our one test on a magnet of a 4d or 5d metal HSE06's gap was about 2 eV wider than the measured one, and in 44 magnetic insulators of 3d metals it missed by 0.7 eV on average.", "The remaining notes are on the crystal's structure and ground state.", "The crystal's structure is within 0.1 Å of space group C2/m.", "The magnetic orders were compared without spin–orbit coupling, which is strong on Ru, and can change which is lowest.", "r²SCAN can choose the wrong magnetic order, or give one to a crystal that really has none."], "caution": "Some of these results are doubtful; see the notes after them.", "values": {"refractive_index_at_long_wavelengths": 1.91, "electronic_permittivity": 3.65, "refractive_index_at_589_nm": 1.81, "refractive_index_at_589_nm_by_polarisation": {"at 59° from c": 1.66, "at 6° from b": 1.86, "at 21° from a": 1.9}, "birefringence_at_long_wavelengths": 0.128, "birefringence_at_589_nm": 0.239, "abbe_number": null, "onset_of_direct_absorption_at_1_per_μm_eV": 1.79, "onset_above_band_gap_eV": 0.02, "onset_of_direct_absorption_at_10_per_μm_eV": 1.85, "direct_absorption_at_589_nm_per_μm": 0.25, "efficiency_of_an_ideal_solar_cell_0.5_μm_thick_by_direct_absorption_percent": 17.7}, "structure": {"cell": {"a": 6.371, "b": 6.398, "c": 6.6, "alpha": 118.17, "beta": 117.45, "gamma": 91.73}, "sites": [["Tl", "2i", 0.2545, 0.7535, 0.4981], ["Ru", "1a", 0, 0, 0], ["Cl", "2i", 0.2643, 0.2613, 0.9985], ["F", "2i", 0.1131, 0.7331, 0.8467], ["F", "2i", 0.2659, 0.1002, 0.3671]], "relaxed_in": "r²SCAN", "starting_structure": "a calculated one from the Alexandria database"}, "ground_state": {"method": "r²SCAN", "program": "dft", "energy_above_hull_meV_per_atom": 4, "magnetic_order": "antiferromagnetic"}, "notes_on_the_results": {"notes": ["Every transition is moved up by 1.27 eV, which makes the least direct gap 1.79 eV, as in HSE06. The band gap in HSE06 is 1.77 eV, and without phonons nothing is absorbed between the two.", "The transition across r²SCAN's least direct gap is forbidden or nearly so: its Kane energy 2|p|²/m is under 0.01 eV. No transition at that point up to 3.0 eV higher has a mean Kane energy of 1 eV. But absorption is strong just above that gap, so the transition across the least direct gap doesn't describe the edge.", "The polarisations' onsets lie close together: their spread, from where one reaches 1 per μm to where all do, is 0.05 eV.", "Up to 9 eV, the mean ε₂, smoothed by 0.1 eV, has 7 peaks, of which the lowest in energy and the most prominent are 0.85 at 1.9 eV, 1.1 at 3.1 eV, 4.3 at 6.1 eV and 4.5 at 6.7 eV.", "Light of 589 nm lies above the direct gap, so the index there is the real part of a complex one, which we haven't tested and which can change fast with the wavelength. The mean index rises by 0.2404 from 656 to 486 nm, for an Abbe number of 3.4, which doesn't count, since the crystal absorbs at or near those wavelengths.", "Sunlight (AM1.5G) offers 20.6 mA/cm² above the band gap of 1.77 eV, of which a film 500 nm thick on a mirror, with no reflection at its front, absorbs 13.2. With only the radiative loss of a perfect absorber with that gap, a film's efficiency would be 17.7%. That is as uncertain as the absorption near the edge.", "The shift exceeds the gap that it corrects, so the strength of the absorption near the edge is uncertain. Where that absorption is strong, the index is uncertain too, even at long wavelengths. In a magnet one shift for all transitions is crude, and those within an ion's own shell, which colour many such crystals, are missing. With Tl, spin–orbit coupling could lower the edge by anything from almost nothing to about 1.2 eV, and no value from this spectrum is corrected for that. If p, d or f levels of Tl form a band edge, spin–orbit coupling mixes them, which can brighten a weak or forbidden transition, though not one that parity forbids.", "The remaining notes are on the crystal's structure and ground state.", "The crystal's relaxation began in space group I4/mmm with 9 atoms in the primitive cell, and didn't keep that symmetry.", "The ground state's band edges weren't searched for again with spin–orbit coupling, so its gap with that may be too wide.", "Without a U, the gap in r²SCAN of a compound with moments on an open d shell can be several times too narrow."]}, "run_times": {"this_property": ["HSE06 single point with band energies (36 atoms, 12 k-points, bands at 7 k-points, spin-polarised): 2.1 min on 32 vCPUs (AMD EPYC).", "r²SCAN single point with independent-particle optics (36 atoms, 60 k-points, 30-point k-mesh for the optics, 337 bands, k·p interpolation between the k-points, spin-polarised): 2.8 min on 16 vCPUs (AMD EPYC).", "r²SCAN single point with independent-particle optics (36 atoms, 60 k-points, 1 k-point for the optics, 72 empty bands, spin-polarised): 3.4 min on 16 vCPUs (Intel Xeon).", "Together these used 2.8 vCPU-hours."]}}